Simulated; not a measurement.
{"formula": "KHgSbBr6", "space_group": "P312", "property": "orbital make-up of the electronic states", "method": {"name": "r²SCAN+rVV10, with Löwdin's projections of the states", "program": "our DFT code", "known_error": "In our tests on 61 crystals, our DFT code and VASP agreed within 0.05 eV on a centre and 1 point on a share nine times in ten, but another choice of orbitals often changes a share by 10 to 60% of itself, and typically moves a centre by 0.1 eV, or by 0.3 for an early metal's d and 0.7 for a metal's p."}, "notes": ["Our DFT code projects the states on free atoms' orbitals, made orthogonal by Löwdin's method, and our own script averages over energy, so counts and shares are approximate.", "A shell's centre is the mean energy of the middle 80% of its filled states, over all its element's atoms, and its marks are the means around their 10% and 90% points. Its count includes its share of the bonds, so a formally empty shell has one too.", "Energies are from the valence-band top, and states are counted down to −17 eV. A shell may have gaps between its marks, so its centre is a mean and needn't be a level. Weight in a distant band can pull a mark far out, and the centre too.", "The shares of the highest filled and the lowest empty state are means over any states that are degenerate with them. Those within 0.3 eV can differ, since a flatter band nearby can outweigh that state.", "These states are calculated without spin–orbit coupling, which would split Br 4p, Hg 5d and Sb 5p.", "The remaining notes are on the crystal's structure and ground state.", "The gap of a halide in r²SCAN+rVV10 is typically 25 to 35% too narrow, by our tests."], "caution": "Some of these results are doubtful; see the notes after them.", "values": {"filled_shells": {"K 3p": {"electrons_per_atom": 6.0, "centre_eV": -12.46, "lower_mark_eV": -12.5, "upper_mark_eV": -12.4}, "Hg 5d": {"electrons_per_atom": 10.0, "centre_eV": -5.87, "lower_mark_eV": -6.1, "upper_mark_eV": -4.7}, "Sb 5s": {"electrons_per_atom": 2.0, "centre_eV": -7.43, "lower_mark_eV": -11.1, "upper_mark_eV": -0.1}, "Sb 5p": {"electrons_per_atom": 2.1, "centre_eV": null, "lower_mark_eV": null, "upper_mark_eV": -3.1}, "Br 4p": {"electrons_per_atom": 5.5, "centre_eV": -1.86, "lower_mark_eV": -4.0, "upper_mark_eV": -0.7}}, "shares_within_0.3_eV_of_the_valence_band_top_percent": {"Br 4p": 79, "Sb 5s": 20, "the rest": 1}, "shares_within_0.3_eV_of_the_conduction_band_bottom_percent": {"Br 4p": 36, "the rest": 63}, "shares_of_the_highest_filled_state_percent": {"Br 4p": 78, "Sb 5s": 20, "Hg 5d": 1, "the rest": 1}, "shares_of_the_lowest_empty_state_percent": {"Br 4p": 32, "the rest": 67}}, "structure": {"cell": {"a": 7.234, "c": 6.899}, "sites": [["K", "1a", 0, 0, 0], ["Hg", "1d", "1/3", "2/3", 0.5], ["Sb", "1f", "2/3", "1/3", 0.5], ["Br", "6l", 0.3693, -0.0002, 0.2629]], "relaxed_in": "r²SCAN+rVV10", "starting_structure": "a calculated one from the Alexandria database"}, "ground_state": {"method": "r²SCAN+rVV10", "program": "our DFT code", "energy_above_hull_meV_per_atom": 46, "magnetic_order": "none"}, "notes_on_the_results": {"notes": ["Part of Sb 5p lies far down, among the s bands, which pull its lower mark down to −12.9 eV, and can pull its centre too, which comes out at −4.33 eV, so neither is given as a value.", "The highest energy at which K 3p holds most of the states is −12.43 eV, and the next band begins 3.75 eV above that.", "The rest of the states lies in shells that aren't named, such as most elements' outer s, or in no orbital, as between the atoms. At the conduction-band bottom it is so large that the named shells are a poor description. Most metals' empty p shells aren't projected on, so their neighbours' counts and shares take in part of that weight."]}, "run_times": {"this_property": ["Our DFT code, r²SCAN+rVV10 single point with density of states (9 atoms, 4×4×4 k-mesh, 648-point k-mesh for the density of states): 14 s on 16 vCPUs (AMD EPYC)."]}}